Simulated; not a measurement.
{"formula": "Lu5Ga3", "space_group": "P6_3/mcm", "property": "optical response and colour of a metal", "method": {"name": "r²SCAN", "program": "dft", "known_error": "In our tests on 21 metals, its reflectance near 633 nm missed the measured one by 4 percentage points in the median, but by 19 to 28 in copper, TiN and AuAl₂, and in an earlier test by 38 in VN."}, "notes": ["The spectrum is that of independent particles, without local fields or spin–orbit coupling. The free electrons' damping isn't calculated, but taken as 0.1 eV. The transitions between bands are smeared by 0.1 eV, and their lifetimes, which would smooth peaks and dips, are left out.", "A reflectance is a flat surface's at normal incidence, and the colour is that of its mirror reflection in daylight. They and ε are means over polarisations. The film is free-standing and has that mean ε, and the sunlight is AM1.5G. The sphere is far smaller than the wavelength, and a value for a range is a mean over photon energy. The dip is the lowest clear local minimum from 390 to 750 nm, and its place is only rough.", "The lowest plasmon is taken as the first energy at which ε₁ rises through zero with an ε₂ under 2, or under 5 if that zero is sharp. The strongest peak of energy loss can lie far higher. Over 8 eV ε₁ often grazes zero, so the plasmon can be many eV wide, and another zero could have counted. Its energy hasn't been tested against measurement.", "The remaining notes are on the crystal's structure and ground state.", "A real form can lie above another if it is made at high pressure or temperature. DFT can also misrank two forms, as r²SCAN puts rutile above anatase, and hcp Co above bcc."], "structure": {"cell": {"a": 8.385, "c": 6.261}, "sites": [["Lu", "4d", "1/3", "2/3", 0], ["Lu", "6g", 0.2441, 0, 0.25], ["Ga", "6g", 0.6009, 0, 0.25]], "relaxed_in": "r²SCAN", "starting_structure": "a calculated one from the Materials Project"}, "values": {"unscreened_plasma_energy_of_free_electrons_eV": 1.89, "least_unscreened_plasma_energy_over_polarisations_eV": 1.74, "polarisation_of_plasmon_and_onset": "across c", "lowest_plasmon_eV": 13.97, "interband_onset_eV": null, "reflectance_percent": {"450 nm": 50, "550 nm": 52, "633 nm": 54, "650 nm": 54}, "permittivity_at_633_nm": {"ε1": -2.0, "ε2": 17}, "dip_in_reflectance": {"wavelength_nm": 580, "reflectance_percent": 51}, "interband_ε2": {"0.5 eV": 57, "0.75 eV": 45, "1 eV": 27, "1.25 eV": 24, "1.5 eV": 22, "2 eV": 17, "3 eV": 8.4, "5 eV": 7.0}, "plasmonic_quality_−ε1/ε2_at_633_nm": 0.11, "colour_CIELAB": {"L*": 78, "a*": -3, "b*": 3, "C*": 4}, "sunlight_absorbed_by_an_opaque_piece_percent": 45, "daylight_through_a_10_nm_film_percent": 27, "width_of_hyperbolic_range_eV": 0.0, "absorption_of_a_small_sphere_in_water_um2_per_um3": {"400 to 700 nm": 21, "700 to 1350 nm": 5.9}, "mean_interband_ε2_from_800_to_2500_nm": 33}, "ground_state": {"method": "r²SCAN", "program": "dft", "energy_above_hull_meV_per_atom": 22, "magnetic_order": "none"}, "notes_on_the_results": {"notes": ["The free electrons' plasma energy is 1.89 eV (2.0 across c and 1.7 along c). The plasmon is given for light polarised across c, where the crystal conducts best. That polarisation's ε₁ first rises through zero at 0.54 eV, but with an ε₂ of 51 that is too damped to count as a plasmon. The lowest zero that is sharp, or has little loss, is the plasmon at 13.97 eV.", "Up to 8 eV, the mean ε₂ of the transitions between bands has a local peak of 9.4 at 5.5 eV. For light polarised across c, the ε₂ of the transitions between bands is already over 1 at 0.3 eV, the lowest energy that is looked at, so no onset is given. A clear window, in which it stays under 1 just above the plasmon, is looked for only where the plasmon lies under 5 eV.", "At 633 nm, depending on the polarisation, it reflects 52% across c and 57% along c, a contrast of 5 points.", "Between 0.5 and 5 eV, a small sphere of it in water absorbs with its most prominent peak at 4.00 eV, where its cross-section for each volume is 53 μm² per μm³ and ε is 0.16 + 5.8i for the polarisation that absorbs most. The sphere's plasmon needs ε₁ near −3.5 and a small ε₂.", "From 0.54 eV to 0.68 eV, ε₁ is negative for one polarisation and positive for another, and that is the widest of several such stretches. But to count as hyperbolic it has to be larger in size than ε₂ in both, and no such range is 0.05 eV wide. Within that stretch it comes nearest at 0.60 eV, where ε is 3.7 + 51i across c and −4.7 + 53i along c.", "The remaining notes are on the crystal's structure and ground state.", "Another structure of this formula, one built by analogy with a form of Ho₅Ga₃, in space group P4/ncc, lies 15 meV per atom below the crystal."]}, "run_times": {"this_property": ["r²SCAN single point with independent-particle optics (16 atoms, 189 k-points, 321 bands, k·p interpolation between the k-points): 2.9 min on 4 vCPUs (AMD EPYC)."]}}